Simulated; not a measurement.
{"formula": "Hg3Se2Br2", "space_group": "C2/m", "property": "relaxed structure and ground state", "method": {"name": "SCAN", "program": "VASP 6.6.1", "in_general": "The crystal is relaxed with density functional theory in VASP, a plane-wave PAW code, using SCAN, a meta-GGA functional, with spin. DFT starts from a learned potential's guess (PET-MAD or PET-OMat) where that lies near the starting structure, and from the starting structure too where the guess goes far. A few collinear magnetic orders are tried wherever a moment survives, and the relaxation keeps the starting symmetry unless such an order lowers it. All this is at 0 K, for perfectly ordered crystals, without zero-point energy, spin–orbit coupling, a Hubbard U or long-range dispersion forces. VASP gives the energies, forces and stresses, and our own optimiser moves the atoms and the cell, with the stress corrected for the finite cutoff."}, "values": {"volume_Å3_per_atom": 29.85, "density_g_per_cm3": 7.31, "formation_energy_eV_per_atom": -0.397, "band_gap_eV": 1.71, "least_direct_gap_eV": 1.81, "magnetic_order": "none"}, "structure": {"cell": {"a": 17.978, "b": 9.473, "c": 9.816, "beta": 90.53}, "sites": [["Hg", "4e", 0.25, 0.25, 0], ["Hg", "4g", 0, 0.2333, 0], ["Hg", "4i", 0.2295, 0, 0.2867], ["Hg", "4i", 0.4742, 0, 0.7325], ["Hg", "8j", 0.1229, 0.2295, 0.7048], ["Se", "8j", 0.0158, 0.2363, 0.2544], ["Se", "8j", 0.2379, 0.2626, 0.2548], ["Br", "4i", 0.1203, 0, 0.5072], ["Br", "4i", 0.1265, 0, 0.9803], ["Br", "4i", 0.3764, 0, 0.479], ["Br", "4i", 0.3757, 0, 0.0116]], "relaxed_in": "SCAN", "starting_structure": "a measured one from the Crystallography Open Database", "before_relaxation": {"space_group": "C2/m", "cell": {"a": 17.529, "b": 9.408, "c": 9.775, "beta": 90.49}, "sites": [["Hg", "4e", 0.25, 0.25, 0], ["Hg", "4g", 0, 0.2354, 0], ["Hg", "4i", 0.227, 0, 0.2855], ["Hg", "4i", 0.4751, 0, 0.7295], ["Hg", "8j", 0.124, 0.2236, 0.7012], ["Se", "8j", 0.0182, 0.2355, 0.2549], ["Se", "8j", 0.2347, 0.264, 0.254], ["Br", "4i", 0.1176, 0, 0.51], ["Br", "4i", 0.1259, 0, 0.9776], ["Br", "4i", 0.3757, 0, 0.4783], ["Br", "4i", 0.3769, 0, 0.025]]}}, "measured": ["Measured at an unlisted temperature: a = 17.529 Å, b = 9.408 Å, c = 9.775 Å and β = 90.49° (Journal of Alloys and Compounds 365, 121, 2004; COD 1532891). The relaxed volume is 3.7% larger. In the measured cell, the relaxed fractional coordinates put every atom within 0.14 Å of its measured place."], "notes_on_the_results": {"notes": ["Relaxed Hg₃Se₂Br₂: space group C2/m, 28 atoms in the primitive cell, 29.85 Å³ per atom, 7.31 g/cm³", "Neighbours: Hg1 and Hg2 have 2 Se at 2.51 to 2.52 Å (179 to 180° apart) and 4 Br at 3.18 to 3.38 Å. Hg3, Hg4 and Hg5 have 2 Se at 2.51 to 2.53 Å (162 to 170° apart), 4 Br at 2.91 to 3.79 Å and 4 Hg at 3.66 to 3.71 Å. Se1 and Se2 have 3 Hg at 2.51 to 2.53 Å. Br1 has 3 Hg (2 at 2.91 and 1 at 2.94 Å). Br2 has 7 Hg at 3.18 to 3.52 Å. Br3 has 5 Hg at 3.03 to 3.41 Å. Br4 has 9 Hg at 3.28 to 3.79 Å.", "Formation energy: −0.397 eV per atom, from simple cubic Hg (space group Pm-3m; SCAN puts this form 1 meV per atom lower than α-Hg), trigonal Se (space group P3_121) and solid Br₂ (space group Cmce).", "Magnetism: no moments survive from a start with parallel spins.", "Band gap (SCAN): 1.71 eV, indirect, from the zone-boundary point k = (1, 0, 0) to Γ. The least direct gap is 1.81 eV, at Γ. Here k is in the reciprocal axes of the conventional cell."]}, "run_times": {"this_calculation": ["VASP, SCAN single point (28 atoms, 6 k-points, spin-polarised, light settings): 5.2 min on 16 vCPUs (Intel Xeon).", "The learned potential PET-OMat, finite-difference Hessian to precondition DFT's relaxation, 2 runs (28 atoms): 12 to 18 s each on 4 vCPUs (AMD EPYC).", "VASP, SCAN relaxation (28 atoms, 6 k-points, 10 steps): 35 min on 16 vCPUs (Intel Xeon).", "VASP, SCAN relaxation (28 atoms, 36 k-points, 3 steps): 20 min on 32 vCPUs (AMD EPYC).", "VASP, SCAN single point with band energies (28 atoms, 18 k-points, bands at 60 k-points): 50 min on 16 vCPUs (AMD EPYC).", "Together these used 35 vCPU-hours."]}}